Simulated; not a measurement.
{"formula": "GaAlP2", "space_group": "R3m", "property": "point defect", "of": {"defect": "Mg on Al's site"}, "method": {"name": "r²SCAN supercell at one k-point, searched from several starting structures in PBEsol, corrected for its size, and set against HSE06's band edges", "program": "VASP 6.6.1, with our DFT code for the band edges and the permittivity, and pydefect 0.10.1 for the correction", "known_error": "Twenty-four acceptors' levels were 0.26 eV from measured ones on average, and mostly too deep; formation energies were 0.5 eV off for Schottky and Frenkel pairs, nearly all in halides, and a like calculation of neutral oxygen vacancies was 0.8 eV off."}, "notes": ["Charges from +1 to −1 were calculated, in a supercell of 48 atoms whose images lie 10.2 Å apart. There, at one mean-value k-point, away from Γ, VASP relaxed seven defect structures with PBEsol, and then, with r²SCAN, the best at each charge that the defect held. A relaxation stops, often at its first step in the second functional, once it is predicted to gain under 4 meV more in the first or 8 meV in the second, and that gain is counted. One that runs out of steps may have up to 50 meV left. The size correction (after Kumagai and Oba) uses a static permittivity of 10.4 to 10.5 by axis.", "Only the nearest neighbours are listed, so longer bonds may be left out.", "The remaining notes are on the crystal's structure and ground state.", "The gap in r²SCAN is typically 20 to 30% too narrow, by our tests."], "caution": "Some of these results are doubtful; see the notes after them.", "structure": {"cell": {"a": 3.866, "c": 18.936}, "sites": [["Ga", "3a", 0, 0, 0], ["Al", "3a", 0, 0, 0.4997], ["P", "3a", 0, 0, 0.125], ["P", "3a", 0, 0, 0.6249]], "relaxed_in": "r²SCAN", "starting_structure": "a guess, made by putting other elements into another crystal's structure, and relaxing or resizing it with learned potentials"}, "values": {"host_band_gap_eV": 2.26, "stable_charges": [0, -1], "transition_levels": [{"charges": "0/-1", "above_valence_band_eV": 0.07, "below_conduction_band_eV": 2.19, "kind": "shallow acceptor"}], "formation_energy_with_fermi_level_at_valence_band_top_eV": {"0": 1.69, "-1": 1.76}, "formation_energy_with_fermi_level_in_mid_gap_eV": 0.63, "growth_for_these_energies": {"favours_the_defect": "most", "chemical_potentials_from_elements_at_0_K_eV": {"Mg": -1.25, "Al": -1.3}, "in_equilibrium_with": ["solid GaP from the Materials Project", "solid Mg₃P₂ from the Materials Project", "solid MgP₄ from the Materials Project"]}}, "ground_state": {"method": "r²SCAN", "program": "our DFT code", "energy_above_hull_meV_per_atom": 3, "magnetic_order": "none"}, "notes_on_the_results": {"notes": ["Aligned by the mean electrostatic potential, HSE06's valence-band top lies 0.29 eV below r²SCAN's, and its conduction-band bottom 0.09 eV above r²SCAN's, whose gap is 1.89 eV with the supercell's settings. Unless it is said below, a deep level stays put while those edges move, so its depth changes by that edge's shift.", "The level (0/−1) is shallow: no deeper state of its hole was found by a search that began in PBEsol, and a hydrogen-like model with a calculated band mass of 0.55 free-electron masses binds it by roughly 0.069 eV.", "At a charge of −1, it has 4 P at 2.46 Å, where Al had 4 P at 2.37 Å.", "These energies put the crystal 3 meV per atom above its competing phases of other formulas, which is within the functional's error, so it is taken as level with them, which narrows the chemical potentials' range or fixes them.", "With the Fermi level at the valence-band top, the formation energy is 2.60 eV at a charge of +1. By these runs that charge is never stable, and in a larger cell the defect may not keep it.", "With the Fermi level less than 0.51 eV below the conduction-band bottom its energy is below zero, so it would form until it had pushed the Fermi level back."]}, "run_times": {"this_property": ["Our DFT code, r²SCAN single point (4 atoms, 108 k-points): 4 s on 4 vCPUs (AMD EPYC).", "Our DFT code, HSE06 single point with band energies (4 atoms, 108 k-points, bands at 1 k-point): 13 s on 16 vCPUs (AMD EPYC).", "Our DFT code, r²SCAN single point with band energies (4 atoms, 256 k-points, bands at 4 k-points): 3 s on 4 vCPUs (AMD EPYC).", "Our DFT code, r²SCAN DFPT Γ-point phonons, permittivity and Born charges with their ground state (4 atoms, 196 k-points, further k-points of its own for the field's response): 23 s on 4 vCPUs (AMD EPYC).", "pydefect, finite-size charge corrections, 6 runs: 1 to 2 s each on 4 vCPUs (AMD EPYC), summing to 11 s.", "Its runs, timed or not, include those on the perfect crystal, and any on an element, but not those behind its hull of competing phases."]}}